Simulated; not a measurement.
{"formula": "SrYPt4", "space_group": "F-43m", "property": "optical response and colour of a metal", "method": {"name": "r²SCAN", "program": "dft", "known_error": "In our tests on 21 metals, its reflectance near 633 nm missed the measured one by 4 percentage points in the median, but by 19 to 28 in copper, TiN and AuAl₂, and in an earlier test by 38 in VN."}, "notes": ["The spectrum is that of independent particles, without local fields or spin–orbit coupling. The free electrons' damping isn't calculated, but taken as 0.1 eV. The transitions between bands are smeared by 0.1 eV, and their lifetimes, which would smooth peaks and dips, are left out.", "A reflectance is a flat surface's at normal incidence, and the colour is that of its mirror reflection in daylight. They and ε are means over polarisations. The film is free-standing and has that mean ε, and the sunlight is AM1.5G. The sphere is far smaller than the wavelength, and a value for a range is a mean over photon energy. The dip is the lowest clear local minimum from 390 to 750 nm, and its place is only rough.", "The lowest plasmon is taken as the first energy at which ε₁ rises through zero with an ε₂ under 2, or under 5 if that zero is sharp. The strongest peak of energy loss can lie far higher. Over 8 eV ε₁ often grazes zero, so the plasmon can be many eV wide, and another zero could have counted. Its energy hasn't been tested against measurement."], "structure": {"cell": {"a": 7.728}, "sites": [["Sr", "4a", 0, 0, 0], ["Y", "4c", 0.25, 0.25, 0.25], ["Pt", "16e", 0.6249, 0.6249, 0.6249]], "relaxed_in": "r²SCAN", "starting_structure": "a calculated one from the Alexandria database"}, "values": {"unscreened_plasma_energy_of_free_electrons_eV": 4.65, "lowest_plasmon_eV": 12.17, "interband_onset_eV": null, "reflectance_percent": {"450 nm": 59, "550 nm": 57, "633 nm": 54, "650 nm": 54}, "permittivity_at_633_nm": {"ε1": 0.75, "ε2": 22}, "dip_in_reflectance": {"wavelength_nm": 490, "reflectance_percent": 51}, "interband_ε2": {"0.5 eV": 37, "0.75 eV": 37, "1 eV": 43, "1.25 eV": 25, "1.5 eV": 26, "2 eV": 22, "3 eV": 13, "5 eV": 5.1}, "colour_CIELAB": {"L*": 80, "a*": 1, "b*": 0, "C*": 1}, "sunlight_absorbed_by_an_opaque_piece_percent": 40, "daylight_through_a_10_nm_film_percent": 23, "absorption_of_a_small_sphere_in_water_um2_per_um3": {"400 to 700 nm": 15, "700 to 1350 nm": 5.3}, "mean_interband_ε2_from_800_to_2500_nm": 34}, "ground_state": {"method": "r²SCAN", "program": "dft", "energy_above_hull_meV_per_atom": 60, "magnetic_order": "none"}, "notes_on_the_results": {"notes": ["The mean ε₁ first rises through zero at 1.28 eV, but with an ε₂ of 28 that is too damped to count as a plasmon. The lowest zero that is sharp, or has little loss, is the plasmon at 12.17 eV.", "Up to 8 eV, the mean ε₂ of the transitions between bands has local peaks of 46 at 0.9 eV and 5.8 at 7.3 eV. It is already over 1 at 0.3 eV, the lowest energy that is looked at, so no onset is given. A clear window, in which it stays under 1 just above the plasmon, is looked for only where the plasmon lies under 5 eV.", "The absorption of a small sphere of it in water has no strong, clear peak between 0.5 and 5 eV, but rises to 88 μm² per μm³ by 5 eV. The sphere's plasmon needs ε₁ near −3.5 and a small ε₂."]}, "run_times": {"this_property": ["r²SCAN single point with independent-particle optics (6 atoms, 8×8×8 k-mesh, 111 bands, k·p interpolation between the k-points): 43 s on 4 vCPUs (AMD EPYC)."]}}